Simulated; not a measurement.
{"formula": "Tl2ZnMnBr6", "space_group": "I4", "property": "magnetic ground state among collinear orders", "method": {"name": "r²SCAN+U+rVV10 (U = 1.7 eV on Mn)", "program": "dft", "known_error": "On oxides and halides with a U in our tests, it told rightly whether a magnet has a net moment or is an antiferromagnet in 158 of 184, missed measured ordered moments by 0.3 μB on average, and gave an order to 10 of 11 that really have none. Its competing phases and elements may have used any of our builds. Put on one zero, their energies agreed within 0.13 meV per atom in nine of ten, but about one magnetic run in fifty ended in another state."}, "notes": ["The moments are spins alone, and a site's is that within a sphere whose radius is about 0.4 of its atom's shortest bond.", "The values with spin–orbit coupling rest on a further run, with no atom moved and the spins started along c. All the others leave it out.", "In our tests on five chlorides and bromides, the gap in r²SCAN with a U was up to 1.5 eV too narrow."], "caution": "Some of these results are doubtful; see the notes after them.", "values": {"magnetic_order": "antiferromagnetic", "kind_of_order_is_decided_in_this_method": true, "net_moment_μB_per_formula_unit": 0.0, "site_moments_μB": {"Mn": [4.46, -4.46]}, "with_spin_orbit": {"sizes_of_spin_moments_μB": {"Mn": 4.46}}, "without_it_on_the_same_k_points": {"sizes_of_spin_moments_μB": {"Mn": 4.46}}, "list_of_orders": [{"order": "the ground state's order (spins opposed in all of the Mn–Mn pairs at 7.06 Å and half at 7.58 Å)", "energy_meV_per_magnetic_atom": -7.4}, {"order": "spins opposed in half of the Mn–Mn pairs at 7.06 Å and half at 7.58 Å", "energy_meV_per_magnetic_atom": -4.3}, {"order": "spins opposed in none of the Mn–Mn pairs at 7.06 Å and all at 7.58 Å", "energy_meV_per_magnetic_atom": -3.0}, {"order": "parallel spins", "energy_meV_per_magnetic_atom": 0}]}, "structure": {"cell": {"a": 7.064, "c": 11.381}, "sites": [["Tl", "4b", 0, 0.5, 0], ["Zn", "2a", 0, 0, 0.2153], ["Mn", "2a", 0, 0, 0.7279], ["Br", "2a", 0, 0, 0.504], ["Br", "2a", 0, 0, 0.9981], ["Br", "8c", 0.1843, 0.6954, 0.2556]], "relaxed_in": "r²SCAN+U+rVV10 (U = 1.7 eV on Mn)", "starting_structure": "a calculated one from the Alexandria database"}, "ground_state": {"method": "r²SCAN+U+rVV10", "program": "dft", "energy_above_hull_meV_per_atom": 58}, "notes_on_the_results": {"notes": ["By their coarse meshes of k-points, the list's energies can be several meV off.", "The crystal's relaxation moved far from the starting structure.", "The crystal's relaxation began in space group P1 with 10 atoms in the primitive cell, and ended within 0.03 Å of the higher symmetry of space group I4.", "Spins are opposed in all of the Mn–Mn pairs at 7.06 Å and in half at 7.57 Å. The spins form alternating (1 −1 0) layers, 5.0 Å apart. With its spins parallel, the net moment is 5.00 μB per formula unit, which counts the spin outside the spheres too.", "This is the lowest state found from eight collinear starts. The list's distances and energies, per Mn, are from rougher runs with fewer k-points, on the structure relaxed from parallel spins. With the two compared states relaxed and with the full k-points, this state lies 7.6 meV per Mn below parallel spins."]}}